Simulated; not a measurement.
{"formula": "Y3CAs", "space_group": "Cmcm", "property": "electric field gradients and quadrupole couplings", "method": {"name": "r²SCAN", "program": "dft", "known_error": "In our tests on 74 crystals, none a known magnet or with a U, 83 quadrupole couplings lay typically 10% from the measured ones, but small ones can be far off, and in four salts with nearly degenerate d orbitals Fe's Mössbauer splittings were mostly 1.6 to 3 times too large."}, "notes": ["The gradients are for atoms at rest. Vzz is the tensor's principal value of largest size. A coupling is the size of eQVzz/h, for the isotope's tabulated quadrupole moment Q (Stone, IAEA, INDC(NDS)-0833, 2021). A site's number counts its element's sites in the structure's order.", "The gradients are those of the magnetic state, whose order, uneven filling of the orbitals or slight distortion can give a site a gradient or an asymmetry that the structure's symmetry forbids. Where it makes a site's atoms differ, the largest is given. An NQR line leaves out the hyperfine field of that order, which would split it.", "The remaining notes are on the crystal's structure and ground state.", "r²SCAN can give a metal moments that are too large, or that the real one lacks, and can choose the wrong order."], "caution": "Some of these results are doubtful; see the notes after them.", "values": {"sites": {"Y1": {"Vzz_1e21_V_per_m2": -13.2, "asymmetry": 0.36}, "Y2": {"Vzz_1e21_V_per_m2": 8.44, "asymmetry": 0.28}, "C": {"Vzz_1e21_V_per_m2": -0.34, "asymmetry": 0.7}, "As": {"Vzz_1e21_V_per_m2": -7.99, "asymmetry": 0.44, "Vzz_axis": "along a", "isotope": "75As", "quadrupole_coupling_size_MHz": 60.1, "highest_NQR_line_MHz": 31.0}}}, "structure": {"cell": {"a": 3.815, "b": 12.202, "c": 9.397}, "sites": [["Y", "4c", 0, 0.0649, 0.25], ["Y", "8f", 0, 0.3722, 0.0576], ["C", "4a", 0, 0, 0], ["As", "4c", 0, 0.7464, 0.25]], "relaxed_in": "r²SCAN", "starting_structure": "a calculated one from the Open Quantum Materials Database"}, "ground_state": {"method": "r²SCAN", "program": "dft", "energy_above_hull_meV_per_atom": 30, "magnetic_order": "antiferromagnetic"}, "notes_on_the_results": {"notes": ["By Löwdin's projections, As's p orbital along the axis of Vzz holds 1.39 electrons, and the two across it 1.33 each on average. These counts move charge from anions to cations, so they compare only between sites with like neighbours, and to about 0.03 electron. In our tests an imbalance of under 0.2 electron followed the gradient poorly.", "At Y1, Y2 and C, a coarser mesh of k-points may change the gradient by up to a quarter, or by 0.04 × 10²¹ V/m² where it is small."]}, "run_times": {"this_property": ["r²SCAN single point with electric field gradients, 2 runs (20 atoms, spin-polarised): 43 s (216 k-points) and 61 s (440 k-points) on 16 vCPUs (AMD EPYC).", "r²SCAN single point (20 atoms, 216 k-points, spin-polarised): 65 s on 16 vCPUs (AMD EPYC).", "Together these used 45 vCPU-minutes."]}}